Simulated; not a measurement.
{"formula": "Mg3Pd2Al7", "space_group": "R-3m", "property": "electric field gradients and quadrupole couplings", "method": {"name": "r²SCAN", "program": "dft", "known_error": "In our tests on 74 crystals, 83 quadrupole couplings of various elements lay typically 10% from the measured ones, and within 25% four times in five, though small ones can be far off."}, "notes": ["The gradients are for atoms at rest. Vzz is the tensor's principal value of largest size. A coupling is the size of eQVzz/h, for the isotope's tabulated quadrupole moment Q (Stone, IAEA, INDC(NDS)-0833, 2021). A site's number counts its element's sites in the structure's order."], "caution": "Some of these results are doubtful; see the notes after them.", "structure": {"cell": {"a": 5.348, "c": 25.394}, "sites": [["Mg", "3a", 0, 0, 0], ["Mg", "6c", 0, 0, 0.1446], ["Pd", "6c", 0, 0, 0.334], ["Al", "3b", 0, 0, 0.5], ["Al", "18h", 0.1651, 0.8349, 0.2523]], "relaxed_in": "r²SCAN", "starting_structure": "a calculated one from the Alexandria database"}, "values": {"sites": {"Mg1": {"Vzz_1e21_V_per_m2": 1.25, "asymmetry": 0.0, "isotope": "25Mg", "quadrupole_coupling_size_MHz": 6.02, "highest_NQR_line_MHz": 1.81}, "Mg2": {"Vzz_1e21_V_per_m2": -0.12, "asymmetry": 0.0, "isotope": "25Mg", "quadrupole_coupling_size_MHz": 0.575, "highest_NQR_line_MHz": 0.172}, "Pd": {"Vzz_1e21_V_per_m2": null}, "Al1": {"Vzz_1e21_V_per_m2": -1.59, "asymmetry": 0.0, "Vzz_axis": "along c", "isotope": "27Al", "quadrupole_coupling_size_MHz": 5.63, "highest_NQR_line_MHz": 1.69}, "Al2": {"Vzz_1e21_V_per_m2": 1.6, "asymmetry": 0.45, "Vzz_axis": "at right angles to c", "isotope": "27Al", "quadrupole_coupling_size_MHz": 5.66, "highest_NQR_line_MHz": 1.64}}}, "ground_state": {"method": "r²SCAN", "program": "dft", "energy_above_hull_meV_per_atom": 92, "magnetic_order": "none"}, "notes_on_the_results": {"notes": ["In 10²¹ V/m², Vzz comes out as −0.28 (asymmetry 0.00) at Pd. That isn't given as a value, since it changes much with the k-points.", "At Al2, a coarser mesh of k-points changes the gradient by 5%.", "By Löwdin's projections, Al1's p orbital along the axis of Vzz holds 0.74 electrons, and the two across it 0.90 each on average; Al2's p orbital along the axis of Vzz holds 0.88 electrons, and the two across it 0.85 each on average. These counts move charge from anions to cations, so they compare only between sites with like neighbours, and to about 0.03 electron. In our tests an imbalance of under 0.2 electron followed the gradient poorly.", "At Mg1 and Mg2, a coarser mesh of k-points may change the gradient by up to a quarter, or by 0.04 × 10²¹ V/m² where it is small."]}, "run_times": {"this_property": ["r²SCAN single point with electric field gradients (12 atoms, 864 k-points): 5 s on 16 vCPUs (AMD EPYC).", "r²SCAN single point with electric field gradients (12 atoms, 500 k-points): 17 s on 4 vCPUs (Intel Xeon).", "r²SCAN single point (12 atoms, 500 k-points): 21 s on 4 vCPUs (Intel Xeon).", "Together these used 3.9 vCPU-minutes."]}}